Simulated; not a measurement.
{"formula": "Ca2ZrSnN4", "space_group": "P2/m", "property": "dielectric response", "method": {"name": "r²SCAN perturbation theory, at 0 K", "program": "dft", "known_error": "In our tests against measurements, in r²SCAN, electronic permittivities over 5, in transition metals' compounds, were typically 16% too high (12 crystals), and static ones over 40 were from 6 to 130% too high, the largest worst (8, mostly measured at room temperature)."}, "notes": ["In our tests on crystals that have gaps under 1.5 eV and no Pb or Bi, the electronic permittivity was up to 40% off.", "The indices and the reflectance, at normal incidence, hold well below the gap and above the vibrations, and the polarisability is by Clausius and Mossotti's relation. A single permittivity is a mean over directions, and the single index and the reflectance follow from the mean electronic permittivity. The principal indices are listed lowest first, and the birefringence is their spread.", "Tensors have x along a and y in the plane of a and b, and a Born tensor is that of the atom at its site's listed position, with a row for each direction of the field. An element's sites are numbered in the structure's order.", "The listed frequencies are harmonic, at Γ and transverse, with each degenerate set given once. Stability away from Γ wasn't calculated.", "The values leave out spin–orbit coupling.", "The remaining notes are on the crystal's structure and ground state.", "The gap in r²SCAN is typically 20 to 30% too narrow, by our tests."], "caution": "Some of these results are doubtful; see the notes after them.", "structure": {"cell": {"a": 5.753, "b": 3.295, "c": 5.936, "beta": 109.8}, "sites": [["Ca", "1a", 0, 0, 0], ["Ca", "1e", 0.5, 0.5, 0], ["Zr", "1f", 0, 0.5, 0.5], ["Sn", "1g", 0.5, 0, 0.5], ["N", "2m", 0.2312, 0, 0.7209], ["N", "2n", 0.2628, 0.5, 0.2844]], "relaxed_in": "r²SCAN", "starting_structure": "a calculated one from the Alexandria database"}, "values": {"static_permittivity": 58.5, "electronic_permittivity": 7.59, "ionic_permittivity": 50.9, "refractive_index": 2.75, "principal_refractive_indices": [2.539, 2.824, 2.889], "birefringence": 0.35, "reflectance_below_the_gap": 0.218, "electronic_polarisability_Å3_per_formula_unit": 17.4, "static_permittivity_tensor": [[65.1, 0, -2.4], [0, 85.8, 0], [-2.4, 0, 24.4]], "electronic_permittivity_tensor": [[7.95, 0, 0.21], [0, 8.35, 0], [0.21, 0, 6.48]], "born_charges_e": [{"site": "Ca1", "mean": 2.58, "tensor": [[2.1, 0, 0.01], [0, 2.26, 0], [-0.09, 0, 3.38]]}, {"site": "Ca2", "mean": 2.61, "tensor": [[2.34, 0, 0.2], [0, 2.22, 0], [0.14, 0, 3.28]]}, {"site": "Zr", "mean": 5.45, "tensor": [[6.0, 0, -0.01], [0, 6.83, 0], [0.11, 0, 3.51]]}, {"site": "Sn", "mean": 3.97, "tensor": [[5.02, 0, -0.17], [0, 4.43, 0], [-0.01, 0, 2.47]]}, {"site": "N1", "mean": -3.89, "tensor": [[-3.8, 0, -0.27], [0, -4.5, 0], [-0.22, 0, -3.36]]}, {"site": "N2", "mean": -3.42, "tensor": [[-3.93, 0, 0.26], [0, -3.37, 0], [0.14, 0, -2.96]]}], "infrared_active_frequencies_cm-1": [88, 104, 125, 154, 190, 199, 259, 269, 284, 296, 346, 392, 398, 409, 488], "permittivity_that_each_adds": [16.8, 4.88, 5.27, 0.6, 0.09, 0.0, 8.01, 1.32, 8.13, 3.87, 0.49, 0.13, 0.27, 0.9, 0.07], "other_optical_frequencies_cm-1": [357, 387, 432, 434, 560, 623], "highest_polar_longitudinal_frequency_cm-1": 617}, "ground_state": {"method": "r²SCAN", "program": "dft", "energy_above_hull_meV_per_atom": 51, "magnetic_order": "none"}, "notes_on_the_results": {"notes": ["The k-mesh may be coarse for the vibrations. It wasn't refined further, since a small error in their forces would change the static permittivity by under 4%.", "Of the 50.9 that the ions add to the mean permittivity, 16.8 comes from the vibration at 88 cm⁻¹ (kinetic energy 70% Zr and 16% Sn), 8.13 from that at 284 cm⁻¹ (75% N and 19% Ca) and 8.01 from that at 259 cm⁻¹ (56% N and 36% Ca). The polar vibrations' mean frequency, weighted by what each adds and taken over inverse squares, is 125 cm⁻¹.", "The lowest optical vibration's kinetic energy is 70% Zr and 16% Sn, and the highest one's 100% N.", "The structure's symmetry forbids piezoelectricity."]}, "run_times": {"this_property": ["r²SCAN DFPT Γ-point phonons, permittivity and Born charges with their ground state (8 atoms, 140 k-points, 350-point k-mesh for the density and further k-points of its own for the field's response): 88 s on 16 vCPUs (Intel Xeon)."]}}